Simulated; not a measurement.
{"formula": "TlBr", "space_group": "Pm-3m", "property": "an insulator's gap by self-consistent GW, the same whatever the starting functional", "method": {"name": "QSGW, starting from the crystal as relaxed in r²SCAN+rVV10", "program": "VASP 6.6.1; our DFT code", "as_run": ["QSGW, by VASP on top of our DFT code's G₀W₀, on the structure that r²SCAN+rVV10 relaxed in our DFT code, without spin–orbit coupling or phonons. Starting from HSE06, the levels and orbitals are iterated in both G and the screening."], "by_quantity": ["band gap, least direct gap: QSGW"], "in_general": "Quasiparticle self-consistent GW iterates the levels and orbitals until they reproduce themselves, so it doesn't depend on the starting functional. Its screening lacks the attraction between electrons and holes and is too weak, so its gaps were 0.55 eV wider than measured ones on average over 154 crystals (Großmann and colleagues, 2025). Spin–orbit coupling and phonons, which both narrow gaps, are left out. Our DFT code calculates the first step and VASP the further cycles. Our own scripts extrapolate the first step in plane waves and k-points, add the cycles' change, corrected for their coarse mesh, and interpolate onto denser bands."}, "notes": ["QSGW, by VASP on top of our DFT code's G₀W₀, on the structure that r²SCAN+rVV10 relaxed in our DFT code, without spin–orbit coupling or phonons. Starting from HSE06, the levels and orbitals are iterated in both G and the screening.", "Spin–orbit coupling on Tl can narrow the gap by tenths of an eV or more where its p or d states form a band edge, above all a degenerate one."], "structure": {"cell": {"a": 3.946}, "sites": [["Tl", "1a", 0, 0, 0], ["Br", "1b", 0.5, 0.5, 0.5]], "relaxed_in": "r²SCAN+rVV10", "starting_structure": "a measured one from the Crystallography Open Database"}, "values": {"band_gap_by_QSGW_in_eV": 3.81, "least_direct_gap_by_QSGW_in_eV": 3.81}, "notes_on_the_results": {"notes": ["Band gap by QSGW: 3.81 eV, direct, at X.", "Between the two edge states HSE06 gives a gap of 2.46 eV, one step of GW from it gives 3.39 and QSGW gives 3.81."], "on_the_method": {"caveats": ["The numerical error is about ±0.08 eV, its largest part from the first step's extrapolations."], "uncertainty_of_the_calculation": {"band gap": "0.08 eV"}}}, "run_times": {"this_calculation": ["Our DFT code, G₀W₀@HSE06 quasiparticle energies with their ground state, 3 runs (2 atoms, 150 bands, 100 eV screening cutoff): from 15 s (32 k-points) to 2.3 min (256 k-points) on 4 vCPUs (Intel Xeon), summing to 3.4 min.", "Our DFT code, G₀W₀@r²SCAN quasiparticle energies with their ground state, 3 runs (2 atoms, 2×2×2 k-mesh): from 3 s (150 bands, 100 eV screening cutoff) to 2.4 min (1,135 bands, 400 eV screening cutoff) on 4 vCPUs (Intel Xeon), summing to 2.9 min.", "Our DFT code, G₀W₀@r²SCAN quasiparticle energies with their ground state (2 atoms, 2×2×2 k-mesh, 2,070 bands, 600 eV screening cutoff): 5.3 min on 16 vCPUs (Intel Xeon).", "Our DFT code, r²SCAN+rVV10 single point with band energies (2 atoms, 128 k-points, bands at 17 k-points): 2 s on 4 vCPUs (Intel Xeon)."]}}